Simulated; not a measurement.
{"formula": "Rb4FeTeCl12", "space_group": "P4/mmm", "property": "Bader charges", "method": {"name": "r²SCAN+U+rVV10 (U = 2.5 eV on Fe), with Bader's analysis of the density", "program": "our DFT code", "known_error": "In our tests on over 100 crystals, our DFT code's and VASP's mean charges of an element differed by 0.01 e in the median, and by about 0.3 e at most, in perchlorates, where our DFT code's match a calculation with all the electrons."}, "notes": ["Sites are numbered by element in the order of the structure's list, and are given only where an element's atoms differ by 0.05 e or more.", "A Bader charge is not an oxidation state: in a salt it's usually smaller, and in an alloy it also counts how the atoms share the space.", "Our own script averages the atoms' charges, and gives any maximum of the density on a bond between two like atoms of a non-metal or metalloid to those atoms.", "Electrons between the atoms, as in an electride, count as an atom's unless the density has a maximum there.", "The values leave out spin–orbit coupling.", "The remaining notes are on the crystal's structure and ground state.", "r²SCAN+U+rVV10 can choose the wrong magnetic order, or give one to a crystal that really has none."], "caution": "The crystal's structure or ground state is in some doubt; see the notes after the results.", "structure": {"cell": {"a": 6.992, "c": 10.069}, "sites": [["Rb", "4i", 0, 0.5, 0.2288], ["Fe", "1a", 0, 0, 0], ["Te", "1d", 0.5, 0.5, 0.5], ["Cl", "2g", 0, 0, 0.2382], ["Cl", "2h", 0.5, 0.5, 0.253], ["Cl", "4j", 0.2403, 0.2403, 0], ["Cl", "4k", 0.2497, 0.2497, 0.5]], "relaxed_in": "r²SCAN+U+rVV10 (U = 2.5 eV on Fe)", "starting_structure": "a guess, made by putting other elements into another crystal's structure, and relaxing or resizing it with learned potentials"}, "values": {"mean_charges_e": {"Rb": 0.88, "Fe": 1.68, "Te": 1.95, "Cl": -0.59}, "charges_of_unlike_sites_e": {"Cl1": -0.69, "Cl2": -0.53, "Cl3": -0.66, "Cl4": -0.52}, "mean_basin_volumes_Å3": {"Rb": 26.9, "Fe": 9.0, "Te": 15.4, "Cl": 30.0}}, "ground_state": {"method": "r²SCAN+U+rVV10", "program": "our DFT code", "energy_above_hull_meV_per_atom": 11, "magnetic_order": "ferromagnetic"}, "notes_on_the_results": {"notes": ["The remaining notes are on the crystal's structure and ground state.", "The crystal comes out as a metal with its U, which suits insulators: a U favours moments, and an order of charges or orbitals that would open a gap can be missed."]}, "run_times": {"this_property": ["Our DFT code, r²SCAN+U+rVV10 single point with Bader charges (18 atoms, 512 k-points, spin-polarised): 2.2 min on 16 vCPUs (Intel Xeon)."]}}